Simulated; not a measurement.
{"formula": "BiFeF6", "space_group": "R-3", "property": "refractive index and optical absorption", "method": {"name": "r²SCAN+U by independent particles, moved to HSE06's gap, without excitons, local fields, phonons or spin–orbit coupling", "program": "dft", "known_error": "We have no test on magnets, and in our tests on 54 other crystals with direct gaps over 1.2 eV, it missed the refractive index measured below the gap by 3% on average."}, "notes": ["In a magnet one shift for all transitions is crude, and those within an ion's own shell, which colour many such crystals, are missing. If p, d or f levels of Bi form a band edge, spin–orbit coupling mixes them, which can brighten a weak or forbidden transition, though not one that parity forbids.", "Spin–orbit coupling, which is left out, narrows the band gap by an estimated 0.08 eV, and may move the onsets by as much.", "The onsets share the error of HSE06's gap. In our tests on 44 magnetic insulators of 3d metals, HSE06 missed the measured gap, mostly an edge of absorption, by 0.7 eV on average, and was usually too wide.", "The remaining notes are on the crystal's structure and ground state.", "In our tests on five chlorides and bromides, the gap in r²SCAN with a U was up to 1.5 eV too narrow. We have tested no fluoride, whose gap may be several eV too narrow.", "r²SCAN+U can choose the wrong magnetic order, or give one to a crystal that really has none."], "caution": "Some of these results are doubtful; see the notes after them.", "structure": {"cell": {"a": 5.344, "c": 14.754}, "sites": [["Bi", "3a", 0, 0, 0], ["Fe", "3b", 0, 0, 0.5], ["F", "18f", 0.0324, 0.3788, 0.2435]], "relaxed_in": "r²SCAN+U (U = 2.5 eV on Fe)", "starting_structure": "a calculated one, made by putting other elements into a structure from the Materials Project or the Crystallography Open Database and relaxing it with the learned potential PET-OMat"}, "values": {"refractive_index_at_long_wavelengths": 1.65, "electronic_permittivity": 2.72, "refractive_index_at_589_nm": 1.68, "refractive_index_at_589_nm_by_polarisation": {"across c": 1.67, "along c": 1.69}, "birefringence_at_long_wavelengths": 0.017, "birefringence_at_589_nm": 0.019, "abbe_number": 29, "onset_of_direct_absorption_at_1_per_μm_eV": 4.28, "onset_above_band_gap_eV": 0.09, "onset_of_direct_absorption_at_10_per_μm_eV": 4.45, "direct_absorption_at_589_nm_per_μm": 0, "efficiency_of_an_ideal_solar_cell_0.5_μm_thick_by_direct_absorption_percent": 0.0}, "ground_state": {"method": "r²SCAN+U", "program": "dft", "energy_above_hull_meV_per_atom": 54, "magnetic_order": "antiferromagnetic"}, "notes_on_the_results": {"notes": ["Every transition is moved up by 1.09 eV, which makes the least direct gap 4.24 eV, as in HSE06. The band gap in HSE06 is 4.19 eV, and without phonons nothing is absorbed between the two.", "The transition across r²SCAN+U's least direct gap is weak: its Kane energy 2|p|²/m is 0.11 eV, as a mean over polarisations (0.17 across c and 0.00 along c). The first transition at that point whose mean Kane energy is 1 eV or more lies 2.97 eV higher.", "The polarisations' onsets lie close together: their spread, from where one reaches 1 per μm to where all do, is 0.03 eV.", "Up to 11 eV, the mean ε₂, smoothed, has 5 peaks, of which the lowest in energy and the most prominent are 0.66 at 4.5 eV, 1.5 at 5.4 eV, 1.9 at 6.4 eV and 4.0 at 7.7 eV.", "The order of its spins splits polarisations that the given structure makes alike, so the spread of the onsets is unsure, and the birefringence may owe something to that order."]}, "run_times": {"this_property": ["HSE06 single point with band energies (16 atoms, 24 k-points, bands at 4 k-points, spin-polarised): 42 s on 16 vCPUs (Intel Xeon).", "r²SCAN+U single point with independent-particle optics, 2 runs (16 atoms, 200 k-points, spin-polarised): 47 s (1 k-point for the optics, 37 empty bands) and 15 min (61 empty bands) on 16 vCPUs (AMD EPYC).", "Together these used 4.4 vCPU-hours."]}}